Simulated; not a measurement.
{"series": "The ions of Rh(MeCp)(CO)ₙ, in the gas", "what_changes": "the number of CO ligands, n", "about": "These values are gathered from the members' own records, and the series may have further members that aren't given here. A pair of members is compared in the methods that have both. The methods disagree on it if two put it in opposite orders, each by more than any stated margin, and it's otherwise too close to tell if one is within that margin. Signs are counted likewise. A percentage is null where the mean size is within the margin. Agreement between methods doesn't show that they're right.", "quantities": [{"quantity": "the vertical ionisation energy, in eV", "methods_and_checks": ["Single points in PySCF, in a triple-zeta basis with diffuse functions (quadruple zeta for CCSD(T)), on ωB97X-D3(BJ) structures, with a shared spin–orbit shift and, unless the value is vertical, zero-point energy. A member may never have been made. The check that follows covers only the members that are marked as within it. On 24 measured vertical ionisation energies of transition metals' compounds (d⁰ and d¹⁰ halides and oxides, metallocenes and two carbonyls), ωB97M-V is off by a mean of 0.22 eV (2.3%), which passes the limit of 5% that was set beforehand, as do its trends."], "members": [{"member": "Rh(MeCp)", "note": "In the reference determinant of B2GP-PLYP-D3(BJ), Rh(MeCp)⁺ at the neutral's structure is a mixture of spins (⟨S²⟩ is 1.08, against 0.75 for a pure doublet), which makes B2GP-PLYP-D3(BJ) less sure.", "ωB97M-V": 6.48, "PBE0-D3(BJ)": 6.46, "r²SCAN-D4": 6.38, "B2GP-PLYP-D3(BJ)": 6.54, "CCSD(T)": 6.39}, {"member": "Rh(MeCp)(CO)", "note": "The triplet of Rh(MeCp)(CO) lies too close to its singlet to be sure of its spin.", "ωB97M-V": 6.83, "PBE0-D3(BJ)": 6.76, "r²SCAN-D4": 6.73, "B2GP-PLYP-D3(BJ)": 6.89}, {"member": "Rh(MeCp)(CO)2", "ωB97M-V": 7.49, "PBE0-D3(BJ)": 7.47, "r²SCAN-D4": 7.47, "B2GP-PLYP-D3(BJ)": 7.54}], "agreement": {"margin": 0.05, "all methods": {"on_each_member's_sign": {"agree": 3, "disagree": 0}, "on_each_pair's_order": {"agree": 3, "disagree": 0}}, "PBE0-D3(BJ) against ωB97M-V": {"on_each_member's_sign": {"agree": 3, "disagree": 0}, "on_each_pair's_order": {"agree": 3, "disagree": 0}, "mean_difference": -0.0367, "mean_absolute_difference_as_percent_of_the_mean_size": 0.5, "mean_absolute_difference_in_changes_between_members_as_percent_of_their_mean_size": 5.0}, "r²SCAN-D4 against ωB97M-V": {"on_each_member's_sign": {"agree": 3, "disagree": 0}, "on_each_pair's_order": {"agree": 3, "disagree": 0}, "mean_difference": -0.0733, "mean_absolute_difference_as_percent_of_the_mean_size": 1.1, "mean_absolute_difference_in_changes_between_members_as_percent_of_their_mean_size": 7.9}, "B2GP-PLYP-D3(BJ) against ωB97M-V": {"on_each_member's_sign": {"agree": 3, "disagree": 0}, "on_each_pair's_order": {"agree": 3, "disagree": 0}, "mean_difference": 0.0567, "mean_absolute_difference_as_percent_of_the_mean_size": 0.8, "mean_absolute_difference_in_changes_between_members_as_percent_of_their_mean_size": 1.0}}}, {"quantity": "the adiabatic ionisation energy, in eV", "methods_and_checks": ["Single points in PySCF, in a triple-zeta basis with diffuse functions (quadruple zeta for CCSD(T)), on ωB97X-D3(BJ) structures, with a shared spin–orbit shift and, unless the value is vertical, zero-point energy. A member may never have been made. Each ion has the lowest form that any start reached. Other isomers weren't searched for, and may lie lower. The check that follows covers only the members that are marked as within it. On 23 measured adiabatic ionisation energies of transition metals' compounds (small oxides, carbonyls, Cp compounds and three monofluorides), ωB97M-V is off by a mean of 0.22 eV (2.9%), which passes the limit of 5% that was set beforehand, as do its trends."], "members": [{"member": "Rh(MeCp)", "ωB97M-V": 6.3, "PBE0-D3(BJ)": 6.26, "r²SCAN-D4": 6.19, "B2GP-PLYP-D3(BJ)": 6.16, "CCSD(T)": 6.2}, {"member": "Rh(MeCp)(CO)", "note": "The triplet of Rh(MeCp)(CO) lies too close to its singlet to be sure of its spin.", "ωB97M-V": 6.59, "PBE0-D3(BJ)": 6.6, "r²SCAN-D4": 6.64, "B2GP-PLYP-D3(BJ)": 6.75}, {"member": "Rh(MeCp)(CO)2", "ωB97M-V": 7.1, "PBE0-D3(BJ)": 7.17, "r²SCAN-D4": 7.24, "B2GP-PLYP-D3(BJ)": 7.34}], "agreement": {"margin": 0.05, "all methods": {"on_each_member's_sign": {"agree": 3, "disagree": 0}, "on_each_pair's_order": {"agree": 3, "disagree": 0}}, "PBE0-D3(BJ) against ωB97M-V": {"on_each_member's_sign": {"agree": 3, "disagree": 0}, "on_each_pair's_order": {"agree": 3, "disagree": 0}, "mean_difference": 0.0133, "mean_absolute_difference_as_percent_of_the_mean_size": 0.6, "mean_absolute_difference_in_changes_between_members_as_percent_of_their_mean_size": 13.8}, "r²SCAN-D4 against ωB97M-V": {"on_each_member's_sign": {"agree": 3, "disagree": 0}, "on_each_pair's_order": {"agree": 3, "disagree": 0}, "mean_difference": 0.0267, "mean_absolute_difference_as_percent_of_the_mean_size": 1.5, "mean_absolute_difference_in_changes_between_members_as_percent_of_their_mean_size": 31.3}, "B2GP-PLYP-D3(BJ) against ωB97M-V": {"on_each_member's_sign": {"agree": 3, "disagree": 0}, "on_each_pair's_order": {"agree": 3, "disagree": 0}, "mean_difference": 0.0867, "mean_absolute_difference_as_percent_of_the_mean_size": 2.7, "mean_absolute_difference_in_changes_between_members_as_percent_of_their_mean_size": 47.5}}}, {"quantity": "the adiabatic electron affinity, in eV", "methods_and_checks": ["Single points in PySCF, in a triple-zeta basis with diffuse functions (quadruple zeta for CCSD(T)), on ωB97X-D3(BJ) structures, with a shared spin–orbit shift and, unless the value is vertical, zero-point energy. A member may never have been made. Each ion has the lowest form that any start reached. Other isomers weren't searched for, and may lie lower. The check that follows covers only the members that are marked as within it. On 36 measured adiabatic electron affinities of transition metals' compounds (mostly oxides and carbonyls, with only two halides), ωB97M-V is off by a mean of 0.20 eV (9.8%), which passes the limit of 12% that was set beforehand, as do its trends."], "members": [{"member": "Rh(MeCp)", "ωB97M-V": 0.5, "PBE0-D3(BJ)": 0.62, "r²SCAN-D4": 0.77, "B2GP-PLYP-D3(BJ)": 0.62, "CCSD(T)": 0.76}, {"member": "Rh(MeCp)(CO)", "note": "The triplet of Rh(MeCp)(CO) lies too close to its singlet to be sure of its spin.", "ωB97M-V": 1.36, "PBE0-D3(BJ)": 1.42, "r²SCAN-D4": 1.55, "B2GP-PLYP-D3(BJ)": 1.53}, {"member": "Rh(MeCp)(CO)2", "ωB97M-V": 0.43, "PBE0-D3(BJ)": 0.54, "r²SCAN-D4": 0.75, "B2GP-PLYP-D3(BJ)": 0.61}], "agreement": {"margin": 0.05, "all methods": {"on_each_member's_sign": {"agree": 3, "disagree": 0}, "on_each_pair's_order": {"agree": 2, "disagree": 0, "too_close_to_tell": 1}}, "PBE0-D3(BJ) against ωB97M-V": {"on_each_member's_sign": {"agree": 3, "disagree": 0}, "on_each_pair's_order": {"agree": 3, "disagree": 0}, "mean_difference": 0.0967, "mean_absolute_difference_as_percent_of_the_mean_size": 12.7, "mean_absolute_difference_in_changes_between_members_as_percent_of_their_mean_size": 6.5}, "r²SCAN-D4 against ωB97M-V": {"on_each_member's_sign": {"agree": 3, "disagree": 0}, "on_each_pair's_order": {"agree": 2, "disagree": 0, "too_close_to_tell": 1}, "mean_difference": 0.26, "mean_absolute_difference_as_percent_of_the_mean_size": 34.1, "mean_absolute_difference_in_changes_between_members_as_percent_of_their_mean_size": 14.0}, "B2GP-PLYP-D3(BJ) against ωB97M-V": {"on_each_member's_sign": {"agree": 3, "disagree": 0}, "on_each_pair's_order": {"agree": 2, "disagree": 0, "too_close_to_tell": 1}, "mean_difference": 0.157, "mean_absolute_difference_as_percent_of_the_mean_size": 20.5, "mean_absolute_difference_in_changes_between_members_as_percent_of_their_mean_size": 6.5}}}, {"quantity": "the peak of the total cross section for ionisation by electrons, in Å²", "methods_and_checks": ["The binary-encounter-Bethe (BEB) model, on PySCF's Hartree–Fock orbitals with its threshold moved to DFT's ionisation energy, or on G₀W₀'s levels from ωB97X-D3(BJ). Both have core potentials beyond Ne. On 1 measured peak cross section of a transition metal's compound, BEB on Hartree–Fock's levels is off by 0.30 Å² (2.0%), but that is too few to judge."], "members": [{"member": "Rh(MeCp)", "BEB on Hartree–Fock's levels": 20.1, "BEB on G₀W₀'s levels": 24.1}, {"member": "Rh(MeCp)(CO)", "note": "The triplet of Rh(MeCp)(CO) lies too close to its singlet to be sure of its spin.", "BEB on Hartree–Fock's levels": 21.5, "BEB on G₀W₀'s levels": 25.5}, {"member": "Rh(MeCp)(CO)2", "BEB on Hartree–Fock's levels": 22.8, "BEB on G₀W₀'s levels": 27.1}], "agreement": {"BEB on G₀W₀'s levels against BEB on Hartree–Fock's levels": {"on_each_member's_sign": {"agree": 3, "disagree": 0}, "on_each_pair's_order": {"agree": 3, "disagree": 0}, "mean_difference": 4.1, "mean_absolute_difference_as_percent_of_the_mean_size": 19.1, "mean_absolute_difference_in_changes_between_members_as_percent_of_their_mean_size": 11.1}}}, {"quantity": "the mean static electronic polarisability, in Å³", "methods_and_checks": ["ωB97M-V without its VV10 term, in PySCF, with all electrons in x2c-TZVPPall and diffuse functions. The polarisability is the electronic part alone, from the dipole in small static fields. The check that follows covers only the members that are marked as within it. On 16 measured polarisabilities (of hydrides, halides, three metallocenes and OsO4), ωB97M-V is off by a mean of 0.31 Å³ (3.6%), which passes the limit of 6% that was set beforehand, as do its trends."], "members": [{"member": "Rh(MeCp)", "ωB97M-V": 14.7}, {"member": "Rh(MeCp)(CO)", "note": "The triplet of Rh(MeCp)(CO) lies too close to its singlet to be sure of its spin.", "ωB97M-V": 17.2}, {"member": "Rh(MeCp)(CO)2", "ωB97M-V": 19.2}]}]}